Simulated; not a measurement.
{"material": "amorphous Ca₀.₈Ta₀.₂O₁.₁₁N₀.₁₂ on GaN", "family": "amorphous insulators on GaN and silicon carbide", "design": {"channel": "GaN", "host": "Ca", "guest": "Ta", "share": 0.2, "nitrogen": 0.1}, "what": "one cell of amorphous Ca₀.₈Ta₀.₂O₁.₁₁N₀.₁₂", "formula": "Ca40Ta10N6O56", "method": "Quenched from the melt with the learned potential PET-MAD, which also gave the vibrations, and relaxed with its cell in r²SCAN (our DFT code). The gap with vibrations is from one snapshot, so its difference from the gap at rest is noisy. A gap is at Γ. It passes over one filled level for every 20 anions, and up to as many empty ones that are spread over fewer than ten atoms. The optical permittivity is from r²SCAN in VASP.", "check_against_measurements": {"summary": "Barriers for holes were compared with 18 photoemission values from three groups, mostly of simple oxides on GaN. A change of insulator within one group's values was 0.63 eV off, against 1.03 eV for predicting no change, but among the metal oxides alone it was hardly better than predicting no change. Barriers for electrons failed the same check (1.6 eV off, no better than no change), and oxynitrides, the interface's own dipole and the other properties are unchecked.", "properties": {"barrier for holes": {"bar": "missed, with an error in a change of 0.63 eV, where 0.5 was allowed and predicting no change gives 1.03", "least_change_taken_as_resolved": "0.65 eV"}}, "failed": {"barrier for electrons": "an error in a change of 1.63 eV, against a bar of 0.50 and 1.60 for predicting no change"}}, "known_limit": "Against 12 measured cases on GaN and SiC, ten of this method's conduction edges were within about 0.8 eV, as often high as low. MgO's was about 3 eV too low, and that of an oxide of Al and Ti 1.5 eV too high. So a change in the barrier for electrons between insulators was no better than predicting none.", "caveats": ["By our own rule, a cell is partly crystallised if its cations' strongest Bragg peak is over half a perfect crystal's. Glassy ones have 0.15 to 0.4 of it, and some lie between.", "The hybrid's gaps of these glasses can miss those of real films by about 2 eV either way. Silica's is 9.9 eV against a measured 8.9 (Afanas'ev and Stesmans, 2000), and MgO's barriers on GaN are 2.3 eV for holes and 0.1 for electrons, against a measured 1.2 and 2.8 (Supardan and colleagues, 2019)."], "quench_ps": 14.4, "partly_crystallised": false, "gap_ev": {"r2scan": 2.971, "hse06": 3.765, "dielectric_dependent_pbe0": 4.918, "dielectric_dependent_pbe0_with_vibrations": 4.573}, "cations": {"Ca": {"anions_around": 5.25, "median_bond_angstrom": 2.354}, "Ta": {"anions_around": 4.8, "median_bond_angstrom": 1.933}}, "largest_force_left_ev_angstrom": 0.021, "structure_from_learned_potential": {"lattice_angstrom": [[12.297, 0.0, 0.0], [0.0, 12.297, 0.0], [0.0, 0.0, 12.297]], "sites_fractional": [["Ca", 0.2531, 0.0364, 0.5688], ["Ca", 0.506, 0.6338, 0.8253], ["O", 0.7287, 0.9798, 0.069], ["Ca", 0.0211, 0.6195, 0.3896], ["N", 0.7792, 0.4468, 0.9245], ["O", 0.0862, 0.0981, 0.6258], ["Ca", 0.9744, 0.4083, 0.9899], ["Ca", 0.2645, 0.2874, 0.3195], ["Ca", 0.7396, 0.5586, 0.6226], ["O", 0.2738, 0.9035, 0.9959], ["Ca", 0.2897, 0.7873, 0.3891], ["O", 0.9455, 0.6037, 0.9543], ["O", 0.6202, 0.0759, 0.2915], ["O", 0.2248, 0.219, 0.1429], ["O", 0.1082, 0.8319, 0.7264], ["O", 0.3861, 0.1714, 0.9488], ["Ta", 0.9322, 0.8929, 0.3043], ["O", 0.8497, 0.2018, 0.4242], ["O", 0.0639, 0.6591, 0.2195], ["Ca", 0.4758, 0.4511, 0.286], ["O", 0.3733, 0.6139, 0.3666], ["O", 0.6039, 0.5844, 0.331], ["O", 0.7407, 0.6952, 0.9992], ["Ca", 0.7258, 0.7544, 0.3662], ["O", 0.8768, 0.4953, 0.4388], ["Ca", 0.2793, 0.4632, 0.7412], ["N", 0.7536, 0.3733, 0.2724], ["O", 0.4944, 0.6897, 0.016], ["O", 0.351, 0.5599, 0.5947], ["Ta", 0.8053, 0.5944, 0.9011], ["Ta", 0.1999, 0.8709, 0.8616], ["Ca", 0.5068, 0.3784, 0.5802], ["Ca", 0.0073, 0.1262, 0.4658], ["Ca", 0.0129, 0.689, 0.791], ["O", 0.7296, 0.2142, 0.716], ["Ta", 0.643, 0.9558, 0.1962], ["Ca", 0.2349, 0.7212, 0.6433], ["Ca", 0.6366, 0.3509, 0.8332], ["O", 0.181, 0.6574, 0.4762], ["Ca", 0.2308, 0.0788, 0.0152], ["Ca", 0.5289, 0.6179, 0.493], ["Ca", 0.4522, 0.8877, 0.6827], ["O", 0.5929, 0.4986, 0.7135], ["O", 0.0835, 0.0543, 0.1209], ["Ta", 0.7421, 0.5001, 0.3519], ["O", 0.5835, 0.7884, 0.7731], ["Ca", 0.7144, 0.0438, 0.4656], ["O", 0.3195, 0.7988, 0.7963], ["O", 0.6445, 0.039, 0.8254], ["Ca", 0.6987, 0.3884, 0.0874], ["Ca", 0.9188, 0.0209, 0.0388], ["O", 0.4461, 0.2742, 0.2664], ["O", 0.1048, 0.7768, 0.9379], ["O", 0.5979, 0.9616, 0.5794], ["Ca", 0.1501, 0.798, 0.1276], ["Ca", 0.6279, 0.648, 0.1443], ["O", 0.0416, 0.9744, 0.3742], ["Ca", 0.5706, 0.0941, 0.9804], ["Ca", 0.9564, 0.3551, 0.3357], ["N", 0.7884, 0.9461, 0.3093], ["Ca", 0.7102, 0.8358, 0.6543], ["O", 0.8314, 0.6433, 0.756], ["O", 0.7952, 0.6135, 0.249], ["O", 0.8313, 0.0312, 0.6201], ["N", 0.5404, 0.484, 0.1091], ["O", 0.9108, 0.1074, 0.8434], ["Ta", 0.4093, 0.5532, 0.0507], ["O", 0.2893, 0.6586, 0.097], ["Ta", 0.2798, 0.5322, 0.4526], ["O", 0.4819, 0.2794, 0.7392], ["Ca", 0.1922, 0.0389, 0.28], ["Ca", 0.45, 0.2954, 0.0941], ["N", 0.3732, 0.5065, 0.9072], ["Ta", 0.3666, 0.198, 0.7976], ["Ta", 0.7869, 0.0722, 0.7635], ["O", 0.605, 0.813, 0.234], ["O", 0.3243, 0.8611, 0.5503], ["Ca", 0.4001, 0.825, 0.1074], ["O", 0.1315, 0.4803, 0.9971], ["Ca", 0.0808, 0.1831, 0.7976], ["Ca", 0.9137, 0.6808, 0.1271], ["O", 0.075, 0.2439, 0.9832], ["Ca", 0.7744, 0.1829, 0.2596], ["N", 0.2423, 0.2807, 0.787], ["Ca", 0.9964, 0.9661, 0.7059], ["O", 0.1518, 0.0187, 0.8502], ["O", 0.9571, 0.8613, 0.1554], ["O", 0.1558, 0.5917, 0.7514], ["O", 0.3276, 0.4376, 0.1383], ["Ca", 0.1644, 0.516, 0.1747], ["O", 0.2693, 0.8784, 0.2394], ["O", 0.8201, 0.912, 0.799], ["Ca", 0.6822, 0.8573, 0.9106], ["O", 0.3699, 0.4016, 0.4478], ["O", 0.0205, 0.3712, 0.1666], ["O", 0.9136, 0.7691, 0.3876], ["O", 0.0749, 0.2098, 0.3071], ["Ca", 0.7465, 0.2925, 0.5355], ["O", 0.6809, 0.7029, 0.5325], ["O", 0.1629, 0.4606, 0.3719], ["Ca", 0.2071, 0.6177, 0.9267], ["O", 0.514, 0.9786, 0.1134], ["O", 0.9037, 0.1765, 0.1343], ["Ca", 0.5637, 0.1196, 0.6622], ["O", 0.2908, 0.1208, 0.4118], ["O", 0.589, 0.2121, 0.5126], ["O", 0.657, 0.4534, 0.4904], ["Ca", 0.2372, 0.3459, 0.9877], ["O", 0.6083, 0.2617, 0.0007], ["Ta", 0.0585, 0.2153, 0.1444], ["Ca", 0.4739, 0.1482, 0.3805], ["O", 0.3791, 0.0708, 0.708]]}, "structure_after_r2scan": {"lattice_angstrom": [[12.33, -0.088, -0.006], [-0.088, 12.539, 0.069], [-0.006, 0.069, 12.021]], "sites_fractional": [["Ca", 0.2532, 0.0361, 0.5706], ["Ca", 0.5113, 0.6251, 0.8236], ["O", 0.738, 0.9747, 0.0696], ["Ca", 0.0227, 0.6183, 0.392], ["N", 0.7815, 0.452, 0.9165], ["O", 0.0895, 0.1026, 0.6268], ["Ca", 0.9717, 0.4082, 0.9906], ["Ca", 0.2652, 0.2863, 0.3251], ["Ca", 0.7467, 0.5498, 0.6179], ["O", 0.2731, 0.9075, 0.9997], ["Ca", 0.306, 0.7885, 0.3894], ["O", 0.9467, 0.6086, 0.9515], ["O", 0.6228, 0.0713, 0.2865], ["O", 0.2233, 0.2225, 0.1442], ["O", 0.11, 0.8389, 0.723], ["O", 0.3892, 0.1716, 0.9534], ["Ta", 0.9313, 0.8881, 0.3099], ["O", 0.8413, 0.199, 0.4158], ["O", 0.0608, 0.6558, 0.2169], ["Ca", 0.4728, 0.4526, 0.2865], ["O", 0.3765, 0.6142, 0.3638], ["O", 0.6049, 0.5809, 0.3304], ["O", 0.7391, 0.6936, 0.9947], ["Ca", 0.7248, 0.7466, 0.3658], ["O", 0.8734, 0.4941, 0.4434], ["Ca", 0.2691, 0.468, 0.7417], ["N", 0.756, 0.377, 0.2675], ["O", 0.4897, 0.6902, 0.0179], ["O", 0.3453, 0.5673, 0.5986], ["Ta", 0.8073, 0.5977, 0.8962], ["Ta", 0.1995, 0.8753, 0.8629], ["Ca", 0.5055, 0.3677, 0.5769], ["Ca", 0.9929, 0.1207, 0.4727], ["Ca", 0.011, 0.699, 0.7861], ["O", 0.7308, 0.2082, 0.71], ["Ta", 0.6504, 0.9494, 0.1972], ["Ca", 0.2351, 0.7272, 0.6426], ["Ca", 0.6444, 0.3463, 0.8281], ["O", 0.1859, 0.6643, 0.4708], ["Ca", 0.2323, 0.0793, 0.0206], ["Ca", 0.5314, 0.603, 0.5006], ["Ca", 0.4559, 0.8876, 0.6859], ["O", 0.5936, 0.4944, 0.708], ["O", 0.0843, 0.0584, 0.1258], ["Ta", 0.7425, 0.4988, 0.3494], ["O", 0.5821, 0.7834, 0.7749], ["Ca", 0.7184, 0.042, 0.4632], ["O", 0.3178, 0.8065, 0.7976], ["O", 0.647, 0.0387, 0.8291], ["Ca", 0.6949, 0.4, 0.0833], ["Ca", 0.9219, 0.0232, 0.0399], ["O", 0.4474, 0.2768, 0.2664], ["O", 0.1046, 0.7794, 0.9387], ["O", 0.6104, 0.9614, 0.5891], ["Ca", 0.1517, 0.7956, 0.132], ["Ca", 0.6238, 0.6484, 0.1426], ["O", 0.0363, 0.9725, 0.3831], ["Ca", 0.5735, 0.0982, 0.984], ["Ca", 0.9554, 0.3522, 0.34], ["N", 0.7857, 0.9336, 0.3127], ["Ca", 0.7121, 0.8226, 0.6551], ["O", 0.8316, 0.6481, 0.748], ["O", 0.7941, 0.6126, 0.2453], ["O", 0.8454, 0.039, 0.6121], ["N", 0.5361, 0.4866, 0.1023], ["O", 0.91, 0.103, 0.8413], ["Ta", 0.4031, 0.5566, 0.0504], ["O", 0.2842, 0.6591, 0.0976], ["Ta", 0.2792, 0.5386, 0.4532], ["O", 0.4881, 0.2736, 0.7429], ["Ca", 0.1878, 0.036, 0.288], ["Ca", 0.4512, 0.3036, 0.0904], ["N", 0.365, 0.5145, 0.9045], ["Ta", 0.3677, 0.1984, 0.7994], ["Ta", 0.7881, 0.0672, 0.7574], ["O", 0.6041, 0.8096, 0.2349], ["O", 0.3294, 0.8661, 0.5512], ["Ca", 0.4016, 0.8274, 0.1059], ["O", 0.1283, 0.4791, 0.9946], ["Ca", 0.0824, 0.1845, 0.7981], ["Ca", 0.9122, 0.6859, 0.1249], ["O", 0.0712, 0.2472, 0.983], ["Ca", 0.7646, 0.1925, 0.2475], ["N", 0.2461, 0.2821, 0.7876], ["Ca", 0.0004, 0.9717, 0.7102], ["O", 0.1493, 0.0204, 0.8535], ["O", 0.9609, 0.8612, 0.1589], ["O", 0.1482, 0.598, 0.7486], ["O", 0.3246, 0.441, 0.1421], ["Ca", 0.1604, 0.5152, 0.1767], ["O", 0.27, 0.8818, 0.2422], ["O", 0.8169, 0.9115, 0.7919], ["Ca", 0.6783, 0.8597, 0.9128], ["O", 0.3683, 0.4089, 0.4514], ["O", 0.0222, 0.3685, 0.1696], ["O", 0.9144, 0.763, 0.3911], ["O", 0.0742, 0.2094, 0.3145], ["Ca", 0.7409, 0.2881, 0.5285], ["O", 0.6807, 0.6924, 0.534], ["O", 0.1591, 0.4658, 0.3786], ["Ca", 0.1982, 0.6205, 0.9273], ["O", 0.5236, 0.9687, 0.1048], ["O", 0.9049, 0.1744, 0.1364], ["Ca", 0.5634, 0.1163, 0.6642], ["O", 0.2954, 0.1205, 0.4111], ["O", 0.5829, 0.2084, 0.5097], ["O", 0.6548, 0.4467, 0.4868], ["Ca", 0.2327, 0.3473, 0.9896], ["O", 0.6137, 0.2643, 0.0048], ["Ta", 0.0583, 0.2153, 0.1486], ["Ca", 0.4749, 0.1433, 0.3723], ["O", 0.379, 0.0722, 0.7113]]}, "run_times": ["r²SCAN and HSE06 on the channel's crystal in our DFT code (4 atoms): 11 s on 16 vCPUs (Intel Xeon).", "melt, quench and vibrations of the glass with PET-MAD, 6 runs (112 atoms): 2,282 to 2,369 s each on 4 vCPUs (AMD EPYC).", "r²SCAN relaxation of the glass in our DFT code, 6 runs (112 atoms): 209 to 995 s each on 16 vCPUs (AMD EPYC, Intel Xeon).", "levels of the glass in our DFT code, once with HSE06 and twice with dielectric-dependent PBE0, 6 runs (112 atoms): 305 to 668 s each on 16 vCPUs (AMD EPYC, Intel Xeon).", "melt and quench of the insulator on the channel with PET-MAD, 10 runs (289 atoms): 1,284 to 3,739 s each on 16 vCPUs (AMD EPYC).", "r²SCAN relaxation of the stack in our DFT code, 10 runs (379 atoms): 475 to 1,218 s each on 16 vCPUs (AMD EPYC, Intel Xeon)."]}